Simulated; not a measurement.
{"formula": "Y2MoO6", "space_group": "I4_1/acd", "property": "infrared spectrum", "method": {"name": "r²SCAN, from the harmonic vibrations at Γ and the Born charges", "program": "dft", "known_error": "In our tests of r²SCAN on 200 measured infrared and Raman lines of 41 crystals, half of the frequencies were within 1.6% and nine in ten within 7%, soft ones worst, but no intensity was compared with a measurement."}, "notes": ["By symmetry, the optical modes are 5A1g + 6B1g + 7B2g + 15Eg, seen in Raman spectra alone; 6A2u + 14Eu, seen in infrared spectra alone; and 6A1u + 6A2g + 5B1u + 6B2u, seen in neither.", "Only a few kinds of bond are examined in naming a mode's motion, so it may also stretch others.", "The lines are at their harmonic, transverse frequencies. Stability away from Γ wasn't calculated. Intensities are areas, averaged over directions and for a mole of the formula as it's written. A relative one has the largest as 100, and is null where symmetry forbids the line. Brackets give the direction of the field that is absorbed. Only the main shares of the kinetic energy are given.", "The remaining notes are on the crystal's structure and ground state.", "The gap in r²SCAN is typically 20 to 30% too narrow, by our tests."], "caution": "The crystal's structure or ground state is in some doubt; see the notes after the results.", "structure": {"origin_choice": 2, "cell": {"a": 5.474, "c": 30.93}, "sites": [["Y", "16d", 0, 0.25, 0.0366], ["Mo", "8a", 0, 0.25, 0.375], ["O", "16e", 0.2424, 0, 0.25], ["O", "32g", 0.1738, 0.0716, 0.8377]], "relaxed_in": "r²SCAN", "starting_structure": "a guess, made by putting other elements into another crystal's structure, and relaxing or resizing it with learned potentials"}, "values": {"infrared_active_lines": 20, "strongest_line_cm-1": 751, "its_intensity_km_per_mol": 2068, "total_intensity_km_per_mol": 7904, "highest_polar_longitudinal_frequency_cm-1": 916, "lines": [{"frequency_cm-1": 30, "symmetry": "Eu (⊥ c)", "relative_intensity": 0, "raman_active": false, "kinetic_energy": "Y 38%, Mo 37%, O 26%"}, {"frequency_cm-1": 51, "symmetry": "Eg", "relative_intensity": null, "raman_active": true, "kinetic_energy": "Mo 64%, O 34%", "motion": "shifts MoO₄ groups"}, {"frequency_cm-1": 61, "symmetry": "Eg", "relative_intensity": null, "raman_active": true, "kinetic_energy": "Mo 53%, O 45%", "motion": "shifts MoO₄ groups"}, {"frequency_cm-1": 73, "symmetry": "Eu (⊥ c)", "relative_intensity": 0, "raman_active": false, "kinetic_energy": "Y 48%, Mo 28%, O 24%"}, {"frequency_cm-1": 89, "symmetry": "Eu (⊥ c)", "relative_intensity": 10, "raman_active": false, "kinetic_energy": "O 36%, Y 35%, Mo 28%", "motion": "shifts MoO₄ groups"}, {"frequency_cm-1": 112, "symmetry": "Eg", "relative_intensity": null, "raman_active": true, "kinetic_energy": "O 66%, Y 20%"}, {"frequency_cm-1": 114, "symmetry": "Eu (⊥ c)", "relative_intensity": 2, "raman_active": false, "kinetic_energy": "O 67%, Y 20%"}, {"frequency_cm-1": 115, "symmetry": "B2u", "relative_intensity": null, "raman_active": false, "kinetic_energy": "O 99%", "motion": "turns MoO₄ groups"}, {"frequency_cm-1": 116, "symmetry": "A1g", "relative_intensity": null, "raman_active": true, "kinetic_energy": "O 100%", "motion": "turns MoO₄ groups"}, {"frequency_cm-1": 139, "symmetry": "B2u", "relative_intensity": null, "raman_active": false, "kinetic_energy": "Y 82%, O 18%"}, {"frequency_cm-1": 143, "symmetry": "B1g", "relative_intensity": null, "raman_active": true, "kinetic_energy": "Mo 60%, O 29%", "motion": "shifts MoO₄ groups"}, {"frequency_cm-1": 158, "symmetry": "Eg", "relative_intensity": null, "raman_active": true, "kinetic_energy": "Y 87%"}, {"frequency_cm-1": 161, "symmetry": "Eu (⊥ c)", "relative_intensity": 4, "raman_active": false, "kinetic_energy": "Y 76%, O 20%"}, {"frequency_cm-1": 163, "symmetry": "Eg", "relative_intensity": null, "raman_active": true, "kinetic_energy": "Y 98%"}, {"frequency_cm-1": 169, "symmetry": "Eg", "relative_intensity": null, "raman_active": true, "kinetic_energy": "Y 84%, O 16%"}, {"frequency_cm-1": 172, "symmetry": "A2u (∥ c)", "relative_intensity": 17, "raman_active": false, "kinetic_energy": "Y 45%, Mo 32%, O 24%"}, {"frequency_cm-1": 176, "symmetry": "A2g", "relative_intensity": null, "raman_active": false, "kinetic_energy": "Y 98%"}, {"frequency_cm-1": 177, "symmetry": "B1u", "relative_intensity": null, "raman_active": false, "kinetic_energy": "Y 99%"}, {"frequency_cm-1": 177, "symmetry": "B2g", "relative_intensity": null, "raman_active": true, "kinetic_energy": "Y 96%"}, {"frequency_cm-1": 178, "symmetry": "A1u", "relative_intensity": null, "raman_active": false, "kinetic_energy": "Y 99%"}, {"frequency_cm-1": 192, "symmetry": "B2g", "relative_intensity": null, "raman_active": true, "kinetic_energy": "Mo 69%, O 29%", "motion": "shifts MoO₄ groups"}, {"frequency_cm-1": 206, "symmetry": "A1u", "relative_intensity": null, "raman_active": false, "kinetic_energy": "Mo 77%, O 23%", "motion": "shifts MoO₄ groups"}, {"frequency_cm-1": 235, "symmetry": "A2u (∥ c)", "relative_intensity": 0, "raman_active": false, "kinetic_energy": "O 100%", "motion": "bends MoO₄ groups"}, {"frequency_cm-1": 236, "symmetry": "B1g", "relative_intensity": null, "raman_active": true, "kinetic_energy": "O 100%", "motion": "bends MoO₄ groups"}, {"frequency_cm-1": 236, "symmetry": "Eu (⊥ c)", "relative_intensity": 0, "raman_active": false, "kinetic_energy": "O 92%", "motion": "turns MoO₄ groups"}, {"frequency_cm-1": 237, "symmetry": "Eg", "relative_intensity": null, "raman_active": true, "kinetic_energy": "O 93%", "motion": "turns MoO₄ groups"}, {"frequency_cm-1": 260, "symmetry": "Eu (⊥ c)", "relative_intensity": 0, "raman_active": false, "kinetic_energy": "Y 96%"}, {"frequency_cm-1": 263, "symmetry": "Eg", "relative_intensity": null, "raman_active": true, "kinetic_energy": "Y 98%"}, {"frequency_cm-1": 265, "symmetry": "A1g", "relative_intensity": null, "raman_active": true, "kinetic_energy": "Y 92%"}, {"frequency_cm-1": 268, "symmetry": "B1g", "relative_intensity": null, "raman_active": true, "kinetic_energy": "Y 59%, O 26%, Mo 15%"}, {"frequency_cm-1": 283, "symmetry": "A2u (∥ c)", "relative_intensity": 6, "raman_active": false, "kinetic_energy": "O 85%", "motion": "bends MoO₄ groups"}, {"frequency_cm-1": 300, "symmetry": "B1g", "relative_intensity": null, "raman_active": true, "kinetic_energy": "O 86%", "motion": "bends MoO₄ groups"}, {"frequency_cm-1": 303, "symmetry": "A2g", "relative_intensity": null, "raman_active": false, "kinetic_energy": "O 100%", "motion": "bends MoO₄ groups"}, {"frequency_cm-1": 309, "symmetry": "A2u (∥ c)", "relative_intensity": 0, "raman_active": false, "kinetic_energy": "O 100%", "motion": "stretches Y–O"}, {"frequency_cm-1": 310, "symmetry": "B2u", "relative_intensity": null, "raman_active": false, "kinetic_energy": "O 99%", "motion": "stretches Y–O"}, {"frequency_cm-1": 312, "symmetry": "B1u", "relative_intensity": null, "raman_active": false, "kinetic_energy": "O 100%", "motion": "turns MoO₄ groups"}, {"frequency_cm-1": 314, "symmetry": "A2g", "relative_intensity": null, "raman_active": false, "kinetic_energy": "O 99%", "motion": "turns MoO₄ groups"}, {"frequency_cm-1": 320, "symmetry": "A1g", "relative_intensity": null, "raman_active": true, "kinetic_energy": "O 94%", "motion": "stretches Y–O"}, {"frequency_cm-1": 322, "symmetry": "Eu (⊥ c)", "relative_intensity": 45, "raman_active": false, "kinetic_energy": "O 90%", "motion": "stretches Y–O"}, {"frequency_cm-1": 328, "symmetry": "B1g", "relative_intensity": null, "raman_active": true, "kinetic_energy": "O 82%, Y 18%", "motion": "stretches Y–O"}, {"frequency_cm-1": 331, "symmetry": "B1u", "relative_intensity": null, "raman_active": false, "kinetic_energy": "O 100%", "motion": "bends MoO₄ groups"}, {"frequency_cm-1": 349, "symmetry": "Eu (⊥ c)", "relative_intensity": 35, "raman_active": false, "kinetic_energy": "O 82%", "motion": "stretches Y–O"}, {"frequency_cm-1": 349, "symmetry": "Eg", "relative_intensity": null, "raman_active": true, "kinetic_energy": "O 84%, Mo 16%", "motion": "bends MoO₄ groups"}, {"frequency_cm-1": 352, "symmetry": "Eg", "relative_intensity": null, "raman_active": true, "kinetic_energy": "O 96%", "motion": "stretches Y–O"}, {"frequency_cm-1": 355, "symmetry": "B2g", "relative_intensity": null, "raman_active": true, "kinetic_energy": "O 91%", "motion": "stretches Y–O"}, {"frequency_cm-1": 363, "symmetry": "Eu (⊥ c)", "relative_intensity": 8, "raman_active": false, "kinetic_energy": "O 86%", "motion": "stretches Y–O"}, {"frequency_cm-1": 380, "symmetry": "A2g", "relative_intensity": null, "raman_active": false, "kinetic_energy": "O 100%"}, {"frequency_cm-1": 384, "symmetry": "Eu (⊥ c)", "relative_intensity": 57, "raman_active": false, "kinetic_energy": "O 91%", "motion": "stretches Y–O"}, {"frequency_cm-1": 407, "symmetry": "B2g", "relative_intensity": null, "raman_active": true, "kinetic_energy": "O 100%", "motion": "bends MoO₄ groups"}, {"frequency_cm-1": 407, "symmetry": "A1u", "relative_intensity": null, "raman_active": false, "kinetic_energy": "O 100%", "motion": "bends MoO₄ groups"}, {"frequency_cm-1": 414, "symmetry": "Eg", "relative_intensity": null, "raman_active": true, "kinetic_energy": "O 97%"}, {"frequency_cm-1": 424, "symmetry": "Eu (⊥ c)", "relative_intensity": 5, "raman_active": false, "kinetic_energy": "O 96%"}, {"frequency_cm-1": 450, "symmetry": "B2u", "relative_intensity": null, "raman_active": false, "kinetic_energy": "O 99%", "motion": "bends MoO₄ groups"}, {"frequency_cm-1": 451, "symmetry": "A1g", "relative_intensity": null, "raman_active": true, "kinetic_energy": "O 98%", "motion": "bends MoO₄ groups"}, {"frequency_cm-1": 463, "symmetry": "A1u", "relative_intensity": null, "raman_active": false, "kinetic_energy": "O 94%", "motion": "bends MoO₄ groups"}, {"frequency_cm-1": 465, "symmetry": "B2g", "relative_intensity": null, "raman_active": true, "kinetic_energy": "O 95%", "motion": "bends MoO₄ groups"}, {"frequency_cm-1": 491, "symmetry": "A2u (∥ c)", "relative_intensity": 55, "raman_active": false, "kinetic_energy": "O 91%", "motion": "stretches Y–O"}, {"frequency_cm-1": 530, "symmetry": "Eg", "relative_intensity": null, "raman_active": true, "kinetic_energy": "O 99%", "motion": "stretches Y–O"}, {"frequency_cm-1": 532, "symmetry": "Eg", "relative_intensity": null, "raman_active": true, "kinetic_energy": "O 99%", "motion": "stretches Y–O"}, {"frequency_cm-1": 594, "symmetry": "B2u", "relative_intensity": null, "raman_active": false, "kinetic_energy": "O 86%", "motion": "stretches Y–O"}, {"frequency_cm-1": 611, "symmetry": "A1u", "relative_intensity": null, "raman_active": false, "kinetic_energy": "O 99%", "motion": "stretches Y–O"}, {"frequency_cm-1": 612, "symmetry": "B1u", "relative_intensity": null, "raman_active": false, "kinetic_energy": "O 99%", "motion": "stretches Y–O"}, {"frequency_cm-1": 614, "symmetry": "B2g", "relative_intensity": null, "raman_active": true, "kinetic_energy": "O 99%", "motion": "stretches Y–O"}, {"frequency_cm-1": 615, "symmetry": "A2g", "relative_intensity": null, "raman_active": false, "kinetic_energy": "O 99%", "motion": "stretches Y–O"}, {"frequency_cm-1": 737, "symmetry": "A1u", "relative_intensity": null, "raman_active": false, "kinetic_energy": "O 83%, Mo 17%", "motion": "stretches Mo–O antisymmetrically"}, {"frequency_cm-1": 738, "symmetry": "B2g", "relative_intensity": null, "raman_active": true, "kinetic_energy": "O 83%, Mo 17%", "motion": "stretches Mo–O antisymmetrically"}, {"frequency_cm-1": 751, "symmetry": "Eu (⊥ c)", "relative_intensity": 100, "raman_active": false, "kinetic_energy": "O 85%", "motion": "stretches Mo–O antisymmetrically"}, {"frequency_cm-1": 751, "symmetry": "Eg", "relative_intensity": null, "raman_active": true, "kinetic_energy": "O 85%", "motion": "stretches Mo–O antisymmetrically"}, {"frequency_cm-1": 795, "symmetry": "Eu (⊥ c)", "relative_intensity": 0, "raman_active": false, "kinetic_energy": "O 76%, Mo 24%", "motion": "stretches Mo–O antisymmetrically"}, {"frequency_cm-1": 795, "symmetry": "Eg", "relative_intensity": null, "raman_active": true, "kinetic_energy": "O 76%, Mo 24%", "motion": "stretches Mo–O antisymmetrically"}, {"frequency_cm-1": 851, "symmetry": "A1g", "relative_intensity": null, "raman_active": true, "kinetic_energy": "O 100%", "motion": "stretches Mo–O symmetrically"}, {"frequency_cm-1": 851, "symmetry": "B2u", "relative_intensity": null, "raman_active": false, "kinetic_energy": "O 100%", "motion": "stretches Mo–O symmetrically"}, {"frequency_cm-1": 856, "symmetry": "A2u (∥ c)", "relative_intensity": 37, "raman_active": false, "kinetic_energy": "O 76%, Mo 24%", "motion": "stretches Mo–O antisymmetrically"}, {"frequency_cm-1": 879, "symmetry": "B1u", "relative_intensity": null, "raman_active": false, "kinetic_energy": "O 100%", "motion": "stretches Mo–O symmetrically"}, {"frequency_cm-1": 879, "symmetry": "A2g", "relative_intensity": null, "raman_active": false, "kinetic_energy": "O 100%", "motion": "stretches Mo–O symmetrically"}, {"frequency_cm-1": 916, "symmetry": "B1g", "relative_intensity": null, "raman_active": true, "kinetic_energy": "O 76%, Mo 24%", "motion": "stretches Mo–O antisymmetrically"}]}, "ground_state": {"method": "r²SCAN", "program": "dft", "energy_above_hull_meV_per_atom": 18, "magnetic_order": "none"}, "notes_on_the_results": {"notes": ["The Born charges, as means over directions and each element's atoms, are 4.03 for Y, 4.99 for Mo and −2.17 for O. A line's dipole needn't follow from the mean Born charges, since their principal values run from −3.44 to −1.15 for O.", "The remaining notes are on the crystal's structure and ground state.", "The crystal lies 18 meV per atom above another structure of this formula, a measured one (COD 1533443) in space group C2/c."]}, "run_times": {"this_property": ["r²SCAN DFPT Γ-point phonons, permittivity and Born charges with their ground state (36 atoms, 49 k-points, further k-points of its own for the field's response): 2.5 min on 16 vCPUs (Intel Xeon)."]}}